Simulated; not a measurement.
{"formula": "CsCoPO4", "space_group": "P2_1/c", "property": "Bader charges", "method": {"name": "r²SCAN+U (U = 2.3 eV on Co), with Bader's analysis of the density", "program": "our DFT code", "known_error": "In our tests on over 100 crystals, our DFT code's and VASP's mean charges of an element differed by 0.01 e in the median, and by about 0.3 e at most, in perchlorates, where our DFT code's match a calculation with all the electrons."}, "notes": ["A Bader charge is not an oxidation state: in a salt it's usually smaller, and in an alloy it also counts how the atoms share the space.", "Our own script averages the atoms' charges, and gives any maximum of the density on a bond between two like atoms of a non-metal or metalloid to those atoms.", "The remaining notes are on the crystal's structure and ground state.", "In our tests on oxides, the gap in r²SCAN with a U missed measured ones by 0.5 eV on average, and was about as often too wide as too narrow.", "r²SCAN+U can choose the wrong magnetic order, or give one to a crystal that really has none."], "caution": "The crystal's structure or ground state is in some doubt; see the notes after the results.", "values": {"mean_charges_e": {"Cs": 0.9, "Co": 1.42, "P": 3.87, "O": -1.55}, "mean_basin_volumes_Å3": {"Cs": 35.6, "Co": 11.7, "P": 2.8, "O": 16.6}}, "structure": {"cell": {"a": 9.29, "b": 5.476, "c": 18.521, "beta": 90.3}, "sites": [["Cs", "4e", 0.1894, 0.2115, 0.2502], ["Cs", "4e", 0.292, 0.2434, 0.4964], ["Co", "4e", 0.084, 0.747, 0.5884], ["Co", "4e", 0.4102, 0.7077, 0.3325], ["P", "4e", 0.0828, 0.7517, 0.4033], ["P", "4e", 0.407, 0.7092, 0.1541], ["O", "4e", -0.0123, 0.5491, 0.8677], ["O", "4e", 0.0414, 0.503, 0.3692], ["O", "4e", 0.0557, 0.7476, 0.4843], ["O", "4e", 0.2422, 0.6927, 0.8887], ["O", "4e", 0.2913, 0.6988, 0.6008], ["O", "4e", 0.3489, 0.7317, 0.2316], ["O", "4e", 0.4405, 0.0604, 0.6366], ["O", "4e", 0.4559, 0.1349, 0.8555]], "relaxed_in": "r²SCAN+U (U = 2.3 eV on Co)", "starting_structure": "a measured one from the Crystallography Open Database"}, "ground_state": {"method": "r²SCAN+U", "program": "our DFT code", "energy_above_hull_meV_per_atom": 0, "magnetic_order": "ferrimagnetic", "kind_of_order_is_decided_in_this_method": false}, "notes_on_the_results": {"notes": ["The remaining notes are on the crystal's structure and ground state.", "The magnetic order is undecided, since the lowest states are too close to rank with confidence.", "The gap depends on the order: in r²SCAN+U and on the same k-points, another state, with opposed spins and no net moment, has a gap that is 0.08 eV wider."]}, "run_times": {"this_property": ["Our DFT code, r²SCAN+U single point with Bader charges (56 atoms, 40 k-points, spin-polarised): 9.8 min on 16 vCPUs (Intel Xeon)."]}}